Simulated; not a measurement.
{"formula": "Ba2CaFeV2F14", "space_group": "C2/c", "property": "effective masses", "method": {"name": "r²SCAN+U without spin–orbit coupling or phonons, as the bare bands' conductivity masses, averaged over each edge's carriers at 300 K", "program": "The DFT code and BoltzTraP2 26.3.1"}, "notes": ["A carrier's mass is the harmonic mean over directions.", "The distance to the next band is the least at one k-point, among the states within 0.1 eV of the edge.", "A density-of-states mass is that of one band with both spins which would hold as many carriers.", "The moments are held in their order, which a real crystal may have lost at 300 K. Another order, even of nearly the same energy, can halve or double a heavy mass.", "Values are capped at 50 mₑ. A heavier mass is only rough, and the interpolation's noise can make it far too light.", "These masses can depend strongly on the U, and with the same U two codes differed by a quarter in one of our tests. Real carriers in such a crystal may hop as small polarons, which are left out.", "The remaining notes are on the crystal's structure and ground state.", "In our tests on five chlorides and bromides, the gap in r²SCAN with a U was up to 1.5 eV too narrow. We have tested no fluoride, whose gap may be several eV too narrow.", "r²SCAN+U can choose the wrong magnetic order, or give one to a crystal that really has none."], "caution": "Some of these results are doubtful; see the notes after them.", "structure": {"cell": {"a": 13.733, "b": 5.376, "c": 14.917, "beta": 91.46}, "sites": [["Ba", "8f", 0.1912, 0.4517, 0.1213], ["Ca", "4e", 0, 0.943, 0.25], ["Fe", "4a", 0, 0, 0], ["V", "8f", 0.1204, 0.4998, 0.3761], ["F", "8f", 0.0104, 0.4101, 0.6577], ["F", "8f", 0.0546, 0.0851, 0.1191], ["F", "8f", 0.0851, 0.3212, 0.4837], ["F", "8f", 0.1255, 0.2169, 0.2949], ["F", "8f", 0.1293, 0.2007, 0.9525], ["F", "8f", 0.1607, 0.2862, 0.7764], ["F", "8f", 0.2471, 0.0594, 0.5898]], "relaxed_in": "r²SCAN+U (U = 2.5 eV on Fe and 1 eV on V)", "starting_structure": "a calculated one from the Materials Project"}, "values": {"electron_mass_mₑ": "over 50", "electron_masses_by_direction_mₑ": {"along b": "over 50", "at 8° from the normal to the bc plane": "over 50", "at 8° from c": "over 50"}, "electron_density_of_states_mass_mₑ": 27, "effective_density_of_conduction_states_at_300_K_per_cm3": 3.5e+21, "conduction_bottom_at": "Γ", "distance_to_the_next_conduction_band_of_its_spin_eV": 0.0, "distance_to_the_conduction_bottom_of_the_other_spin_eV": 1.28, "hole_mass_mₑ": "over 50", "hole_masses_by_direction_mₑ": {"along b": "over 50", "at 11° from c": "over 50", "at 11° from the normal to the bc plane": "over 50"}, "hole_density_of_states_mass_mₑ": 25, "effective_density_of_valence_states_at_300_K_per_cm3": 3.2e+21, "valence_top_at": "Γ", "distance_to_the_next_valence_band_of_its_spin_eV": 0.0, "distance_to_the_valence_top_of_the_other_spin_eV": 1.76}, "ground_state": {"method": "r²SCAN+U", "program": "dft", "energy_above_hull_meV_per_atom": 0, "magnetic_order": "ferrimagnetic"}, "notes_on_the_results": {"notes": ["Electrons, whose edge lies at Γ: 250 mₑ along b, 330 at 8° from the normal to the bc plane and 1600 at 8° from c, with a harmonic mean of 390. Their density-of-states mass, that of one band with both spins which would hold as many carriers as all their valleys do, is 27.2 mₑ. At the edge's own wavevector, the next band of its spin lies 0.01 eV higher. Among the states within 0.1 eV of the edge, that vertical distance falls to zero. The other spin's edge lies about 1.28 eV higher.", "Holes, whose edge lies at Γ: 1800 mₑ along b, 12000 at 11° from c and 22000 at 11° from the normal to the bc plane, with a harmonic mean of 4300. Their density-of-states mass, that of one band with both spins which would hold as many carriers as all their valleys do, is 25.5 mₑ. Two bands of one spin meet at the edge, to within 5 meV. The other spin's edge lies about 1.76 eV lower.", "The gap of these bands, 1.41 eV, is well under HSE06's, 2.47, but HSE06 can overstate the gaps of such compounds, so either may be the nearer.", "The interpolation failed our checks on a uniform k-mesh of 96 points, so these masses are from one of 768, with any finer points near the band edges."], "on_the_method": {"known_error": "We have no test on magnets or on bands as narrow as its electrons' and holes', whose masses depend strongly on the functional and the U, and whose real carriers often hop as small polarons."}}, "run_times": {"this_property": ["r²SCAN+U single point with band energies, 21 runs (40 atoms, 80 k-points, spin-polarised): from 48 s (bands at 35 k-points) to 9.9 min (bands at 160 k-points) on 16 vCPUs, summing to 92 min.", "BoltzTraP2, band interpolation and Boltzmann transport, 3 runs (40 atoms, 10 bands): from 3 s (34 irreducible k-points) to 6 s (221 irreducible k-points) on 4 vCPUs (AMD EPYC), summing to 13 s.", "Together these used 25 vCPU-hours."]}}